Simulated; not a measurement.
{"formula": "Y2Cu5Zn5", "space_group": "Pmmm", "property": "optical response and colour of a metal", "method": {"name": "r²SCAN", "program": "dft", "known_error": "In our tests on 21 metals, its reflectance near 633 nm missed the measured one by 4 percentage points in the median, but by 19 to 28 in copper, TiN and AuAl₂, and in an earlier test by 38 in VN."}, "notes": ["The spectrum is that of independent particles, without local fields or spin–orbit coupling. The free electrons' damping isn't calculated, but taken as 0.1 eV. The transitions between bands are smeared by 0.1 eV, and their lifetimes, which would smooth peaks and dips, are left out.", "A reflectance is a flat surface's at normal incidence, and the colour is that of its mirror reflection in daylight. They and ε are means over polarisations. The film is free-standing and has that mean ε, and the sunlight is AM1.5G. The sphere is far smaller than the wavelength, and a value for a range is a mean over photon energy. The dip is the lowest clear local minimum from 390 to 750 nm, and its place is only rough.", "r²SCAN puts the filled d bands of Cu too high, so any transitions from them begin too low, in a true metal by some tenths of an eV.", "The lowest plasmon is taken as the first energy at which ε₁ rises through zero with an ε₂ under 2, or under 5 if that zero is sharp. The strongest peak of energy loss can lie far higher. Over 8 eV ε₁ often grazes zero, so the plasmon can be many eV wide, and another zero could have counted. Its energy hasn't been tested against measurement."], "values": {"unscreened_plasma_energy_of_free_electrons_eV": 5.4, "least_unscreened_plasma_energy_over_polarisations_eV": 4.63, "polarisation_of_plasmon_and_onset": "along a", "lowest_plasmon_eV": 12.76, "interband_onset_eV": null, "reflectance_percent": {"450 nm": 43, "550 nm": 63, "633 nm": 72, "650 nm": 74}, "permittivity_at_633_nm": {"ε1": -11, "ε2": 8.2}, "dip_in_reflectance": {"wavelength_nm": 390, "reflectance_percent": 35}, "interband_ε2": {"0.5 eV": 110, "0.75 eV": 59, "1 eV": 33, "1.25 eV": 24, "1.5 eV": 14, "2 eV": 7.7, "3 eV": 7.1, "5 eV": 6.9}, "plasmonic_quality_−ε1/ε2_at_633_nm": 1.3, "colour_CIELAB": {"L*": 83, "a*": 0, "b*": 19, "C*": 19}, "sunlight_absorbed_by_an_opaque_piece_percent": 28, "daylight_through_a_10_nm_film_percent": 44, "width_of_hyperbolic_range_eV": 0.0, "absorption_of_a_small_sphere_in_water_um2_per_um3": {"400 to 700 nm": 30, "700 to 1350 nm": 3.1}, "mean_interband_ε2_from_800_to_2500_nm": 43}, "structure": {"cell": {"a": 4.055, "b": 5.134, "c": 8.947}, "sites": [["Y", "1a", 0, 0, 0], ["Y", "1g", 0, 0.5, 0.5], ["Cu", "1d", 0.5, 0, 0.5], ["Cu", "4v", 0.5, 0.2488, 0.2516], ["Zn", "1f", 0.5, 0.5, 0], ["Zn", "2q", 0, 0, 0.333], ["Zn", "2r", 0, 0.5, 0.1726]], "relaxed_in": "r²SCAN", "starting_structure": "a calculated one from the Alexandria database"}, "ground_state": {"method": "r²SCAN", "program": "dft", "energy_above_hull_meV_per_atom": 42, "magnetic_order": "none"}, "notes_on_the_results": {"notes": ["The free electrons' plasma energy is 5.40 eV (6.6 along a, 4.6 along b and 4.7 along c). The plasmon is given for light polarised along a, where the crystal conducts best. That polarisation's ε₁ first rises through zero at 2.98 eV, but with an ε₂ of 4.2 that is too damped to count as a plasmon. With such a loss a zero counts only if its width is under a fifth of its energy, and this one's width is 0.80 eV. The lowest zero that is sharp, or has little loss, is the plasmon at 12.76 eV.", "Up to 8 eV, the mean ε₂ of the transitions between bands has a local peak of 11 at 4.0 eV. For light polarised along a, the ε₂ of the transitions between bands is already over 1 at 0.3 eV, the lowest energy that is looked at, so no onset is given. A clear window, in which it stays under 1 just above the plasmon, is looked for only where the plasmon lies under 5 eV.", "At 633 nm, by axis, ε is −14 + 5.2i along a, −8.9 + 9.4i along b and −9.2 + 9.9i along c. Depending on the polarisation, it reflects 84% along a, 66% along b and 66% along c, a contrast of 18 points.", "Between 0.5 and 5 eV, a small sphere of it in water absorbs with its most prominent peak at 2.69 eV, where its cross-section for each volume is 47 μm² per μm³ and ε is −3.1 + 3.9i for the polarisation that absorbs most. By 5 eV that cross-section has risen further, to 76. The sphere's plasmon needs ε₁ near −3.5 and a small ε₂.", "From 3.70 eV to 4.07 eV, ε₁ is negative for one polarisation and positive for another, and that is the widest of several such stretches. But to count as hyperbolic it has to be larger in size than ε₂ in both, and no such range is 0.05 eV wide. Within that stretch it comes nearest at 3.84 eV, where ε is 1.0 + 9.7i along a, 0.02 + 10i along b and −1.2 + 11i along c.", "The remaining notes are on the crystal's structure and ground state.", "Another structure of this formula, one built by analogy with a form of La₂Cu₅Zn₅, in space group Pmmm too but with its atoms arranged differently, lies 42 meV per atom below the crystal."]}, "run_times": {"this_property": ["r²SCAN single point with independent-particle optics (12 atoms, 336 k-points, 168-point k-mesh for the optics, 158 bands, k·p interpolation between the k-points): 2.7 min on 4 vCPUs (Intel Xeon)."]}}